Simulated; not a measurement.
{"step": "SiH4* → SiH3* + H*", "covered_by": "Si*, 4 in the cell, or 3.7 a nm²", "face": "Ir(211)", "about": "Part of a network of reactions for the thermal atomic layer deposition of Ir on itself. The slab was cut from the crystal at rev-vdW-DF2's lattice (a = 3.859 Å), and is 8.5 Å thick, with its lowest 50% of atoms held. It has (111) terraces three atoms wide, between (100) steps. In rev-vdW-DF2's tests of this slab with Cl, CO and an adatom, a finer k-mesh than the energies' moved an energy of adsorption by up to 0.008 eV (0.4%), a wider cell (where the site was the same) by 0.009 eV (0.5%), and more held layers by 0.02 eV (1.2%), where the percentages are of those energies' mean size.", "method": "Plane-wave PAW DFT in our DFT code. rev-vdW-DF2 made the structures and vibrations, from starts that learned potentials proposed, and r²SCAN+rVV10, optB88-vdW and RPBE are single points on those structures. optB88-vdW is close kin to rev-vdW-DF2, so their agreement shows little. RPBE has no dispersion, so it binds large fragments too weakly, to the slab and to each other. A star marks what is adsorbed. Energies are electronic, with no zero-point energy unless they say so. PET-MAD ran with D3 dispersion. The slab is Ir72, with its lowest 36 atoms held, in a cell of 1.09 nm² by 27.5 Å, with a dipole correction. Its k-mesh is 2×2 shifted for structures and 3×3 shifted for energies, which are extrapolated from a Gaussian smearing of 0.2 eV. Each energy had a search for lower electronic states. rev-vdW-DF2's also tested for a magnet, and the other methods have spin only where it found one. In a bond or a structure the slab's atoms are marked (s) and the layer's (l), and z is from the slab's highest atom under the layer alone. Atoms count as bonded within 1.22 times the sum of their covalent radii plus 0.1 Å, and hollows of different stacking aren't told apart. Wavenumbers are with the slab held still, so by the reduced mass the stretch of a bond to one of its atoms is too low, by up to about half where that atom is much the lighter. The layer is held still too, so the stretch of a heavy atom's bond to one of its light atoms can be several times too low. The layer serves as the surface. Its atoms stay near their places in the lowest arrangement found in which all touch the slab, and none of the slab's moves by over about 1.8 Å. Each energy is taken against that layer alone. Whatever the equation names is added to the whole layer. Whether such a layer would form, or last at a process's temperature, isn't tested here. Each reactant and product is at its lowest found, in a cell of its own with the whole layer. But SiH4* was sought by landing the free molecule, so a lower form may lie behind a barrier. A path may pass through such a form, and the values still count from the given one.", "the_layer_alone_in_rev-vdW-DF2": {"copies_by_their_bonds": {"Si to 5 Ir": 4}, "contacts_of_bonding_length_between_copies": {"Si–Si": 2}}, "search": "The learned potential PET-MAD began 36 scans and 80 guesses with the bonds half made, and refined the lowest. DFT tried 3 of its lowest paths, and a lower one may exist. Moves between sites are taken to be faster than the step.", "known_errors": ["Against 15 barriers of small molecules on Ru, Rh, Ir and NiAl, derived from measurements (three are those of functionals that match molecular beams, one of them RPBE), the mean absolute error was 0.41 eV (46% of the mean size) in rev-vdW-DF2, 0.50 (55%) in r²SCAN+rVV10, 0.35 (39%) in optB88-vdW and 0.16 (18%) in RPBE. On average rev-vdW-DF2 put the 7 from the gas 0.56 eV (77%) too low, the 5 splittings on the surface 0.29 eV (31%) too low and the 3 recombinations 0.28 eV (22%) too high. In rev-vdW-DF2, 29 differences between them of over 0.2 eV (0.87 on average) were 58% off, and 86% had the right sign. So rev-vdW-DF2 missed our pass mark (0.2 eV and 25%, with differences under 50% off and 85% right in sign). RPBE met it. Trends between faces are barely tested. No measured case had a halogen, a precursor or a large ligand, or was on Mo or a silicide.", "That check is of clean faces. Among spectators only two values were checked, water's binding among O on Ru and CO's barrier to burning among O on Rh (with 0.44 of a layer, against the measured 0.5), and the mean absolute error was 0.18 eV (20% of the mean size) in rev-vdW-DF2, 0.33 (37%) in r²SCAN+rVV10, 0.18 (21%) in optB88-vdW and 0.27 (30%) in RPBE. These are too few for a pass.", "A lower arrangement may exist. A fragment that is no step's reactant has seldom had such a start.", "Of 161 random states and tops on covered faces, a search twice as long from another seed found one lower by over 0.1 eV for 29 (18%), by 1.12 eV at most, and only a higher one for 25. It found one for 1 of the 2 that had none.", "In 14 random cases with no spin in the narrower cells, VASP's r²SCAN+rVV10 gave the saddles' heights over their two ends within 0.008 eV of this program's on average (1.0% of their mean size), and 0.04 eV at worst."], "outcome": "In DFT a rough band between a minimum of the reactants and one of the products showed no saddle above both, so the top is the highest minimum on it.", "top_above_the_free_molecule_eV": {"covered": {"rev-vdW-DF2": -0.15, "r²SCAN+rVV10": -0.18, "optB88-vdW": -0.2, "RPBE": 0.09, "range": "0.29 eV, 187% of their mean size (0.05 eV without RPBE)", "signs": "differ, but only by RPBE's"}}, "in_rev-vdW-DF2": {"apart": {"H*": "H to 2 Ir"}, "along_the_path": {"before": {"eV_against_the_top_on_the_structures_mesh": 0.0, "parting_Si1–H2_Å": 1.49, "bonded": "no bond to the slab"}, "top": {"eV_against_the_top_on_the_structures_mesh": 0.0, "parting_Si1–H2_Å": 1.49, "bonded": "no bond to the slab"}, "after": {"eV_against_the_top_on_the_structures_mesh": -2.08, "parting_Si1–H2_Å": 2.08, "bonded": "Si to 2 Ir; H to 1 Ir; H to 2 Ir"}}, "at_the_top": {"bonds_to_the_slab_Å": "none, and the nearest contact is 3.34 Å", "own_bonds_Å": {"Si1–H2": 1.49, "Si1–H3": 1.49, "Si1–H4": 1.49, "Si1–H5": 1.49}, "bader_charge_e": -0.01, "bader_charges_e": {"Si1": 2.61, "H2": -0.66, "H3": -0.66, "H4": -0.66, "H5": -0.65}, "work_function_eV": {"the_layer_alone": 5.35, "with_it": 5.25}, "wavenumbers_cm-1": "17 36 62 69 119 133 870 877 884 939 943 2156 2159 2171 2178", "structure_Å": "Si1 0.00 0.00 4.15; H2 -0.62 1.25 3.63; H3 1.34 -0.17 3.52; H4 -0.87 -1.16 3.80; H5 0.16 0.09 5.63"}}, "notes": ["SiH4* has no energy on this layer, as no state was found in which both stay whole.", "SiH3* has no energy on this layer, as no state was found in which both stay whole.", "Past the top further bonds part, to give SiH2* + 2 H*, so the path doesn't end at the equation's products."], "run_times": ["a search for a fragment's layers with the learned potential PET-MAD (98 atoms): 3,565 s on 16 vCPUs (AMD EPYC).", "anneals by molecular dynamics, and relaxations with a learned potential, and not DFT (76 atoms): 135 s on one shared H100.", "relaxations with a learned potential, and not DFT (76 atoms): 1 s on one shared H100.", "rev-vdW-DF2 relaxation of a slab in our DFT code, 4 runs (76 atoms): 76 to 102 s each on 16 vCPUs (AMD EPYC).", "rev-vdW-DF2 single point on a slab in our DFT code, with a search for lower electronic states, 4 runs (76 to 81 atoms): 32 to 375 s each on 16 vCPUs (AMD EPYC).", "a search for a fragment's poses with the learned potential PET-MAD (81 atoms): 300 s on 16 vCPUs (AMD EPYC).", "a search for a step's saddles with the learned potential PET-MAD (81 atoms): 4,397 s on 16 vCPUs (AMD EPYC).", "rev-vdW-DF2 search for a saddle and its ends in our DFT code, with the learned potential PET-MAD choosing the steps (81 atoms): 2,687 s on 16 vCPUs (Intel Xeon).", "r²SCAN+rVV10 single point on a slab in our DFT code, with a search for lower electronic states, 2 runs (76 to 81 atoms): 276 to 436 s each on 16 vCPUs (Intel Xeon).", "optB88-vdW single point on a slab in our DFT code, with a search for lower electronic states, 2 runs (76 to 81 atoms): 68 to 171 s each on 16 vCPUs (AMD EPYC, Intel Xeon).", "RPBE single point on a slab in our DFT code, with a search for lower electronic states, 2 runs (76 to 81 atoms): 68 to 85 s each on 16 vCPUs (Intel Xeon).", "rev-vdW-DF2 force constants of an adsorbate by finite differences in our DFT code (81 atoms): 471 s on 16 vCPUs (AMD EPYC)."]}